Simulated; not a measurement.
{"formula": "RbNaZn3O4", "space_group": "Cm", "property": "electric field gradients and quadrupole couplings", "method": {"name": "r²SCAN", "program": "dft", "known_error": "In our tests on 74 crystals, 83 quadrupole couplings of various elements lay typically 10% from the measured ones, and within 25% four times in five, though small ones can be far off."}, "notes": ["The gradients are for atoms at rest. Vzz is the tensor's principal value of largest size. A coupling is the size of eQVzz/h, for the isotope's tabulated quadrupole moment Q (Stone, IAEA, INDC(NDS)-0833, 2021). A site's number counts its element's sites in the structure's order.", "The remaining notes are on the crystal's structure and ground state.", "The gap of an oxide of Zn, Cd, In or tetravalent Sn in r²SCAN is often half the real one."], "caution": "Some of these results are doubtful; see the notes after them.", "structure": {"cell": {"a": 11.837, "b": 3.419, "c": 8.346, "beta": 133.16}, "sites": [["Rb", "2a", 0, 0, 0], ["Na", "2a", 0.3817, 0, 0.5538], ["Zn", "2a", 0.1949, 0, 0.8325], ["Zn", "2a", 0.6376, 0, 0.4485], ["Zn", "2a", 0.8178, 0, 0.1997], ["O", "2a", 0.2142, 0, 0.6226], ["O", "2a", 0.4068, 0, 0.1977], ["O", "2a", 0.6331, 0, 0.8657], ["O", "2a", 0.7418, 0, 0.3393]], "relaxed_in": "r²SCAN", "starting_structure": "a calculated one, made by putting other elements into a structure from the Materials Project or the Crystallography Open Database and relaxing it with the learned potential PET-OMat"}, "values": {"sites": {"Rb": {"Vzz_1e21_V_per_m2": -3.29, "asymmetry": 0.29, "isotope": "87Rb", "quadrupole_coupling_size_MHz": 10.6, "highest_NQR_line_MHz": 5.38}, "Na": {"Vzz_1e21_V_per_m2": 2.18, "asymmetry": 0.56, "Vzz_axis": "at 83° to its shortest bond (to O)", "isotope": "23Na", "quadrupole_coupling_size_MHz": 5.49, "highest_NQR_line_MHz": 2.89}, "Zn1": {"Vzz_1e21_V_per_m2": 12.0, "asymmetry": 0.01, "isotope": "67Zn", "quadrupole_coupling_size_MHz": 35.5, "highest_NQR_line_MHz": 10.6}, "Zn2": {"Vzz_1e21_V_per_m2": 1.58, "asymmetry": 0.11, "isotope": "67Zn", "quadrupole_coupling_size_MHz": 4.67, "highest_NQR_line_MHz": 1.4}, "Zn3": {"Vzz_1e21_V_per_m2": 5.78, "asymmetry": 0.83, "isotope": "67Zn", "quadrupole_coupling_size_MHz": 17.1, "highest_NQR_line_MHz": 4.64}, "O1": {"Vzz_1e21_V_per_m2": -4.7, "asymmetry": 0.04, "isotope": "17O", "quadrupole_coupling_size_MHz": 2.91, "highest_NQR_line_MHz": 0.872}, "O2": {"Vzz_1e21_V_per_m2": -3.45, "asymmetry": 0.14, "isotope": "17O", "quadrupole_coupling_size_MHz": 2.14, "highest_NQR_line_MHz": 0.639}, "O3": {"Vzz_1e21_V_per_m2": 4.99, "asymmetry": 0.36, "isotope": "17O", "quadrupole_coupling_size_MHz": 3.09, "highest_NQR_line_MHz": 0.904}, "O4": {"Vzz_1e21_V_per_m2": 9.95, "asymmetry": 0.28, "isotope": "17O", "quadrupole_coupling_size_MHz": 6.16, "highest_NQR_line_MHz": 1.82}}}, "ground_state": {"method": "r²SCAN", "program": "dft", "energy_above_hull_meV_per_atom": 8, "magnetic_order": "none"}, "notes_on_the_results": {"notes": ["Where the asymmetry is near 1, Vzz's sign and axis say little."]}, "run_times": {"this_property": ["r²SCAN single point with electric field gradients (9 atoms, 375 k-points): 19 s on 4 vCPUs (Intel Xeon)."]}}